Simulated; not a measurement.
{"formula": "La5Mg4In", "space_group": "P4/mmm", "property": "relaxed structure and formation energy", "method": {"name": "r²SCAN", "program": "dft", "known_error": "On alloys and other crystals with few anions or none in our tests, it missed measured formation enthalpies by 0.05 eV per atom and volumes by 1.5% on average. Its competing phases and elements may have used any of our builds. Put on one zero, their energies agreed within 0.13 meV per atom in nine of ten, but about one magnetic run in fifty ended in another state."}, "notes": ["A learned potential took the relaxation's first steps, and DFT finished it. No distortion of lower symmetry was looked for, except any that an order of spins or orbitals brings, so the crystal may be unstable against one.", "The hull is built from a list of measured and predicted phases of these elements, in the same method. Most of those were relaxed by a learned potential and then loosely by DFT, which in a few left the potential's cell as it was.", "The states at the Fermi level are averaged over about 0.1 eV.", "A label such as La1 counts that element's sites, in the structure's order.", "The formation energy is relative to double hcp La, hcp Mg and tetragonal In.", "Our list of phases has no other structure of this formula, so none was compared."], "caution": "Some of these results are doubtful; see the notes after them.", "values": {"formation_energy_eV_per_atom": -0.226, "energy_above_hull_meV_per_atom": 21, "cohesive_energy_eV_per_atom": 3.12, "band_gap_eV": 0.0, "states_at_fermi_level_per_eV_per_atom": 1.04, "unenhanced_sommerfeld_coefficient_mJ_per_K2_per_mol_of_atoms": 2.46, "density_g_per_cm3": 4.78, "volume_Å3_per_atom": 31.46, "magnetic_order": "ferrimagnetic", "kind_of_order_is_decided_in_this_method": false, "net_moment_μB_per_formula_unit": 0.01, "dimensions_of_bonding": 3, "is_polar": false, "nearest_neighbours_Å": {"La–In": 3.42, "La–Mg": 3.42}, "neighbours": {"La1": "8 Mg at 3.45 Å and 6 La (4 at 3.98 and 2 at 4.01 Å)", "La2": "8 Mg (4 at 3.42 and 4 at 3.46 Å) and 6 La (5 at 3.98 and 1 at 4.01 Å)", "La3": "4 In at 3.42 Å, 4 Mg at 3.48 Å and 6 La (1 at 3.87 and 5 at 3.98 Å)", "Mg1": "8 La (4 at 3.45 and 4 at 3.46 Å)", "Mg2": "8 La (4 at 3.42 and 4 at 3.48 Å)", "In": "8 La at 3.42 Å [cube]"}, "shortest_distances_of_other_pairs_Å": {"Mg–Mg": 3.95, "Mg–In": 3.98, "In–In": 3.98}, "lowest_mixture_of_other_formulas": [{"formula": "LaMg2", "space_group": "Fd-3m", "share_of_atoms": 0.6, "formation_energy_eV_per_atom": -0.15, "structure_is_by_analogy": true}, {"formula": "La3In", "space_group": "P6_3/mmc", "share_of_atoms": 0.4, "formation_energy_eV_per_atom": -0.392, "structure_is_by_analogy": true}], "energy_above_that_mixture_meV_per_atom": 21}, "structure": {"cell": {"a": 3.982, "c": 19.841}, "sites": [["La", "1a", 0, 0, 0], ["La", "2g", 0, 0, 0.2019], ["La", "2g", 0, 0, 0.4024], ["Mg", "2h", 0.5, 0.5, 0.1008], ["Mg", "2h", 0.5, 0.5, 0.2996], ["In", "1d", 0.5, 0.5, 0.5]], "relaxed_in": "r²SCAN", "before_relaxation": {"source": "a calculated one from the Alexandria database", "space_group": "P4/mmm", "cell": {"a": 3.966, "c": 19.801}, "sites": [["La", "1a", 0, 0, 0], ["La", "2g", 0, 0, 0.2008], ["La", "2g", 0, 0, 0.4017], ["Mg", "2h", 0.5, 0.5, 0.1004], ["Mg", "2h", 0.5, 0.5, 0.2989], ["In", "1d", 0.5, 0.5, 0.5]]}}, "notes_on_the_results": {"notes": ["The La₃In in the mixture lies 6 meV per atom below a measured form, which is in space group Pm-3m (COD 1538828).", "The relaxed crystal is itself among the listed phases, one from Alexandria.", "The magnetic order is undecided, since the lowest states are too close to rank with confidence. DFT often gives a metal weak moments that the real one lacks, so this one's may not be real."]}, "run_times": {"relaxation_and_ground_state": ["The learned potential PET-MAD, first guess at the structure, which DFT may not use (10 atoms): 9 s on 4 vCPUs (AMD EPYC).", "r²SCAN single point, 9 runs (10 atoms): from 11 s (98 k-points, light settings) to 47 s (98 k-points, spin-polarised, light settings) on 4 vCPUs (AMD EPYC), summing to 4.0 min.", "r²SCAN single point, 3 runs (spin-polarised): from 5 s (20 atoms, 49 k-points, light settings) to 19 s (10 atoms, 324 k-points) on 16 vCPUs (AMD EPYC), summing to 34 s.", "r²SCAN relaxation (10 atoms, 128 k-points, spin-polarised, 5 steps): 21 s on 16 vCPUs (AMD EPYC).", "r²SCAN single point with band energies (10 atoms, 324 k-points, bands at 96 k-points, spin-polarised): 27 s on 16 vCPUs (AMD EPYC).", "Together these used 38 vCPU-minutes."]}}